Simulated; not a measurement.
{"material": "amorphous SiO₂/largely crystalline HfO₂ with an oxide layer of Sm, at 3.6×10¹⁴ cations/cm²", "family": "thinner and thicker dipole layers between amorphous silica and largely crystalline hafnia", "design": {"dopant": "Sm", "codopant": null, "share": 50, "cations": 4}, "added_cations_1e14_per_cm2": {"Sm": 3.63}, "method": "Learned potentials made this structure. NEP89 quenched the two films, and PET-MAD relaxed them, and then, with every mass set to 25 u, melted the middle of the stack at 5000 K, held it at 3200 K for 4.5 ps, cooled it to 1400 K in 9 ps and then to 100 K, and relaxed it. r²SCAN in our DFT code at 500 eV (PAW, Γ point, dipole correction) then relaxed it for up to 12 steps, towards 0.12 eV/Å. Atoms tagged 0 stayed where the potentials put them, and those tagged 2 moved as one body. The undoped stacks' and crystalline oxides' values were calculated beforehand in our DFT code, with the same PAW files. A threshold shift is the vacuum step of a blank, which is the same stack with a layer of HfO₂, less this stack's. The learned potential is poor for open 4f shells, so it melted Y in place of Sm, and only the DFT relaxation tells the two apart. There Sm is trivalent, with its 4f electrons held in the core, so their levels are left out of the gap. The blank's layer has as many cations as this one. What HSE06 adds to the blank is taken from a blank with eight. No cell was tested for whether bonds still join the silica to the hafnia.", "check_against_measurements": "At this dose the method failed its check. With La, Al and Y, mean shifts from the blank were 0.165 V off, where predicting no shift gives 0.166, though the three came out in the measured order. From the stack with no layer, which wasn't the check's zero, they were 0.05 V off. The measured values were interpolated or scaled from other doses, and the other elements and quantities are unchecked at this one. No measured shift was compared for Sm.", "limits": "There is no silicon channel, gate metal or fixed charge, and the layer was put at the interface by hand. The potentials have no explicit long-range electrostatics. PET-MAD's energies favour large dipoles more than r²SCAN's do, so it probably exaggerates differences between layers. The slab's free faces can set its gap. The melt's height is fixed by an assumed volume for each oxide, which the added thickness mostly repeats.", "note": "This is one small glass. Its step scatters from glass to glass by 0.6 to 1.2 V, depending on the layer, so only the mean of many is a prediction. A state's shares are as our DFT code divides it among the atoms, and another division would give other shares.", "caution": "Some of these results are doubtful; see the notes after them.", "zero_of_the_shifts": "The blank only adds HfO₂ to HfO₂, which should shift nothing, yet its vacuum step lies 0.21 ± 0.05 V from that of the stack with no layer, for an unknown cause. So the zero of these shifts is unsure by about that much, and those from the blank were mostly more negative than the measured ones.", "threshold_shift_of_all_cells_V": {"mean": -0.344, "standard_error": 0.074, "cells": 128, "mean_from_the_stack_with_no_layer": -0.13}, "r2SCAN": {"vacuum_step_hafnia_less_silica_eV": -1.451, "slab_gap_eV": 4.281, "highest_filled_state_shares": {"Si": 0.0, "O": 0.95, "Hf": 0.05, "Sm": 0.0}, "lowest_empty_state_shares": {"Si": 0.0, "O": 0.42, "Hf": 0.56, "Sm": 0.02}, "threshold_shift_V": -0.135, "largest_force_left_eV_per_angstrom": 0.073, "dopants": {"Sm": {"effective_coordination_number": 5.42, "oxygen_bond_angstrom": 2.313, "share_of_its_oxygens_on_Si": 0.52, "share_of_its_oxygens_on_Hf": 0.71}}, "Si_O_Si_bridges": 41, "oxygens_on_one_Si": 14, "O_O_bonds": 0}, "structure_from_the_learned_potentials": {"cell_angstrom": [10.5, 10.5, 27.0], "elements": "Si Si Si Si O Si O O O O O O O O Si O Si O O O O Si Si O Si O Si Si O Si O Si O O Si O O Si Si O Si O O O Si O Si O O O O O O O O Si O O O Si O O O O O O Si O O O Si O O O O Hf Hf Hf O O Hf O Hf O Hf O O Hf O O Hf Hf O O Hf Hf O O Hf Hf O O O O Hf O O Hf O Hf O O Hf O O O O O O O Hf O O O O Hf Hf O O O O O Hf Hf O O O O O O O O Hf Hf O O O O Sm Sm O O Sm Sm", "tags": "1011010101001010100110011001000000101001000111001101111100101101010111101222222221111221111221211111112211122121212122121112112122111222121222221111111111", "positions_angstrom": [[4.726, 9.18, 13.602], [0.029, 0.477, 6.052], [3.163, 2.519, 11.478], [1.294, 1.053, 9.655], [0.359, 4.674, 5.413], [9.321, 2.644, 10.897], [9.82, 3.483, 7.435], [8.39, 1.634, 11.805], [0.684, 6.24, 7.622], [5.277, 8.454, 14.971], [0.181, 1.954, 5.4], [3.672, 9.9, 7.704], [10.075, 7.565, 9.975], [10.15, 7.222, 5.424], [4.317, 4.03, 9.265], [7.643, 7.976, 5.502], [10.265, 6.237, 8.987], [6.54, 6.491, 7.3], [8.519, 3.264, 5.132], [5.306, 10.445, 9.8], [1.292, 7.904, 12.045], [5.299, 6.483, 8.312], [2.772, 0.63, 7.102], [2.148, 3.8, 11.615], [10.09, 10.014, 13.504], [7.267, 3.893, 7.354], [9.726, 9.904, 8.573], [2.02, 4.989, 10.54], [4.418, 3.445, 7.803], [9.18, 8.419, 5.928], [9.658, 9.838, 5.252], [4.358, 3.107, 6.233], [4.987, 6.878, 5.221], [2.139, 1.494, 8.331], [9.238, 6.028, 14.003], [1.559, 10.446, 6.26], [3.669, 8.074, 12.82], [0.732, 6.16, 5.992], [6.57, 6.749, 5.711], [5.198, 7.968, 8.942], [3.713, 6.039, 5.884], [9.44, 8.628, 7.547], [3.912, 6.239, 7.488], [4.43, 2.997, 10.533], [4.362, 9.365, 9.13], [0.327, 5.835, 14.519], [8.556, 4.02, 8.309], [9.779, 0.637, 7.496], [5.943, 9.633, 12.703], [9.491, 6.543, 12.42], [2.232, 6.563, 5.491], [0.058, 2.0, 10.06], [5.362, 5.282, 9.415], [9.642, 9.187, 12.147], [8.369, 3.273, 9.724], [10.18, 7.744, 11.594], [7.074, 5.351, 5.061], [8.817, 5.601, 8.632], [9.864, 3.535, 12.12], [9.993, 3.36, 5.823], [0.519, 5.301, 10.098], [2.396, 1.22, 10.856], [3.708, 4.437, 5.536], [0.679, 10.059, 9.374], [3.584, 1.677, 6.144], [8.504, 4.542, 14.243], [7.146, 3.866, 5.729], [2.78, 4.516, 9.228], [3.181, 8.849, 10.228], [8.501, 10.028, 9.573], [2.825, 7.846, 11.407], [5.812, 2.971, 5.499], [6.049, 2.899, 16.127], [0.722, 6.654, 21.886], [7.725, 6.654, 21.879], [4.225, 0.035, 20.408], [5.974, 2.7, 21.509], [7.724, 0.037, 20.41], [5.974, 4.17, 20.116], [9.477, 6.699, 19.923], [9.474, 2.7, 21.516], [6.142, 5.571, 16.265], [4.174, 9.642, 16.408], [4.163, 5.602, 18.25], [0.722, 9.586, 16.674], [5.976, 6.698, 19.923], [9.475, 4.171, 20.125], [2.275, 1.571, 14.388], [4.458, 8.055, 17.659], [9.42, 10.32, 16.505], [9.389, 2.448, 13.763], [7.725, 5.285, 20.406], [7.72, 3.848, 21.936], [0.929, 5.52, 18.224], [0.725, 5.287, 20.412], [7.695, 4.102, 16.388], [3.663, 10.248, 14.282], [0.777, 0.316, 18.299], [0.854, 4.291, 16.141], [2.486, 1.768, 17.837], [0.563, 0.833, 13.349], [8.724, 0.194, 14.039], [2.471, 1.451, 19.926], [2.473, 9.423, 20.125], [9.308, 1.51, 17.717], [2.3, 0.43, 16.217], [5.958, 0.092, 16.334], [0.722, 0.038, 20.412], [5.976, 1.448, 19.926], [6.074, 6.824, 17.811], [2.471, 6.702, 19.928], [4.233, 2.764, 18.064], [4.224, 5.286, 20.407], [8.906, 2.469, 15.796], [4.226, 6.652, 21.882], [7.763, 7.9, 17.38], [9.474, 9.422, 20.12], [4.225, 3.845, 21.934], [4.089, 0.254, 18.185], [5.975, 9.42, 20.119], [6.036, 1.584, 17.762], [7.687, 0.374, 18.349], [7.688, 5.495, 18.327], [0.724, 1.405, 21.887], [9.533, 5.102, 16.62], [9.387, 6.666, 17.849], [2.474, 2.699, 21.512], [7.76, 2.849, 18.01], [7.723, 9.096, 21.936], [0.721, 9.097, 21.937], [0.426, 9.043, 14.557], [0.658, 2.774, 17.534], [2.51, 6.836, 17.789], [2.473, 7.95, 21.513], [4.225, 9.094, 21.936], [0.725, 3.848, 21.939], [2.427, 8.306, 16.213], [7.725, 1.405, 21.886], [2.478, 5.654, 16.047], [4.224, 1.403, 21.881], [2.474, 4.172, 20.123], [9.474, 1.451, 19.929], [5.975, 7.948, 21.509], [9.473, 7.949, 21.509], [0.7, 3.011, 14.527], [8.534, 7.27, 14.762], [2.726, 2.897, 15.904], [2.89, 6.267, 11.089], [7.617, 9.215, 15.48], [1.878, 7.308, 14.37], [3.532, 2.19, 13.009], [0.476, 7.958, 17.755], [4.371, 4.241, 16.478], [7.07, 0.005, 11.021]]}, "structure_after_r2SCAN": {"cell_angstrom": [10.5, 10.5, 27.0], "elements": "Si Si Si Si O Si O O O O O O O O Si O Si O O O O Si Si O Si O Si Si O Si O Si O O Si O O Si Si O Si O O O Si O Si O O O O O O O O Si O O O Si O O O O O O Si O O O Si O O O O Hf Hf Hf O O Hf O Hf O Hf O O Hf O O Hf Hf O O Hf Hf O O Hf Hf O O O O Hf O O Hf O Hf O O Hf O O O O O O O Hf O O O O Hf Hf O O O O O Hf Hf O O O O O O O O Hf Hf O O O O Sm Sm O O Sm Sm", "tags": "1011010101001010100110011001000000101001000111001101111100101101010111101222222221111221111221211111112211122121212122121112112122111222121222221111111111", "positions_angstrom": [[4.55, 9.1, 13.575], [0.029, 0.477, 6.052], [3.127, 2.53, 11.485], [1.281, 1.067, 9.647], [0.359, 4.674, 5.413], [9.313, 2.676, 10.841], [9.82, 3.483, 7.435], [8.365, 1.688, 11.745], [0.684, 6.24, 7.622], [4.903, 8.276, 14.948], [0.181, 1.954, 5.4], [3.672, 9.9, 7.704], [10.04, 7.582, 9.884], [10.15, 7.222, 5.424], [4.294, 4.03, 9.262], [7.643, 7.976, 5.502], [10.254, 6.235, 8.958], [6.54, 6.491, 7.3], [8.519, 3.264, 5.132], [5.23, 10.384, 9.915], [1.181, 7.943, 11.926], [5.299, 6.483, 8.312], [2.772, 0.63, 7.102], [2.109, 3.81, 11.609], [9.935, 10.009, 13.382], [7.267, 3.893, 7.354], [9.726, 9.904, 8.573], [1.967, 4.964, 10.502], [4.418, 3.445, 7.803], [9.18, 8.419, 5.928], [9.658, 9.838, 5.252], [4.358, 3.107, 6.233], [4.987, 6.878, 5.221], [2.139, 1.494, 8.331], [9.064, 5.976, 13.846], [1.559, 10.446, 6.26], [3.6, 8.072, 12.647], [0.732, 6.16, 5.992], [6.57, 6.749, 5.711], [5.201, 7.965, 8.948], [3.713, 6.039, 5.884], [9.44, 8.628, 7.547], [3.912, 6.239, 7.488], [4.393, 3.008, 10.544], [4.332, 9.346, 9.126], [0.124, 5.766, 14.395], [8.556, 4.02, 8.309], [9.779, 0.637, 7.496], [5.95, 9.53, 12.953], [9.373, 6.528, 12.281], [2.232, 6.563, 5.491], [0.049, 2.035, 10.009], [5.335, 5.285, 9.421], [9.473, 9.162, 12.034], [8.326, 3.274, 9.7], [10.077, 7.74, 11.496], [7.074, 5.351, 5.061], [8.817, 5.601, 8.632], [9.835, 3.584, 12.049], [9.993, 3.36, 5.823], [0.47, 5.285, 10.072], [2.363, 1.228, 10.864], [3.708, 4.437, 5.536], [0.659, 10.073, 9.392], [3.584, 1.677, 6.144], [8.316, 4.494, 14.062], [7.146, 3.866, 5.729], [2.745, 4.486, 9.204], [3.065, 8.808, 10.086], [8.482, 10.028, 9.543], [2.712, 7.844, 11.286], [5.812, 2.971, 5.499], [5.901, 2.817, 15.952], [0.482, 6.604, 21.736], [7.485, 6.603, 21.728], [3.985, -0.015, 20.258], [5.734, 2.649, 21.358], [7.484, -0.014, 20.26], [5.734, 4.12, 19.966], [9.236, 6.648, 19.773], [9.233, 2.649, 21.365], [5.981, 5.552, 16.097], [3.902, 9.583, 16.335], [3.943, 5.544, 18.094], [0.461, 9.536, 16.542], [5.735, 6.647, 19.773], [9.235, 4.12, 19.974], [2.081, 1.516, 14.278], [4.21, 8.008, 17.586], [9.188, 10.314, 16.336], [9.208, 2.496, 13.651], [7.485, 5.234, 20.255], [7.48, 3.797, 21.786], [0.708, 5.456, 18.073], [0.484, 5.236, 20.261], [7.489, 4.069, 16.282], [3.459, 10.182, 14.157], [0.543, 0.261, 18.154], [0.604, 4.248, 16.047], [2.254, 1.719, 17.698], [0.451, 0.771, 13.2], [8.553, 0.201, 13.848], [2.231, 1.4, 19.776], [2.233, 9.373, 19.974], [9.088, 1.466, 17.576], [2.052, 0.369, 16.074], [5.66, 0.05, 16.187], [0.482, -0.013, 20.261], [5.736, 1.397, 19.775], [5.834, 6.786, 17.662], [2.23, 6.651, 19.777], [4.032, 2.692, 17.894], [3.984, 5.235, 20.257], [8.752, 2.477, 15.69], [3.986, 6.602, 21.731], [7.508, 7.859, 17.235], [9.233, 9.371, 19.969], [3.985, 3.794, 21.784], [3.816, 0.191, 18.071], [5.735, 9.369, 19.969], [5.822, 1.534, 17.608], [7.452, 0.32, 18.188], [7.44, 5.446, 18.181], [0.484, 1.354, 21.736], [9.295, 5.097, 16.479], [9.11, 6.658, 17.702], [2.234, 2.648, 21.361], [7.535, 2.809, 17.885], [7.483, 9.045, 21.786], [0.481, 9.046, 21.787], [0.204, 8.998, 14.436], [0.418, 2.729, 17.44], [2.282, 6.769, 17.667], [2.233, 7.899, 21.362], [3.985, 9.044, 21.785], [0.484, 3.797, 21.788], [2.177, 8.264, 16.157], [7.484, 1.354, 21.735], [2.238, 5.605, 15.915], [3.983, 1.352, 21.73], [2.234, 4.121, 19.972], [9.233, 1.4, 19.779], [5.734, 7.897, 21.358], [9.233, 7.898, 21.359], [0.518, 2.954, 14.418], [8.319, 7.193, 14.59], [2.453, 2.82, 15.818], [2.799, 6.259, 11.044], [7.341, 9.186, 15.222], [1.765, 7.238, 14.238], [3.457, 2.207, 13.027], [0.196, 7.91, 17.613], [4.169, 4.191, 16.24], [7.091, -0.087, 11.13]]}, "notes_on_the_results": {"known_limit": "Where our DFT code holds a lanthanide's 4f shell in the core, it uses pslibrary's PAW files with an added f projector. That projector was set by agreement with VASP, so a repeat in VASP isn't wholly independent. "}, "run_times": ["melt and quench of 2 cells with the learned potential PET-MAD, 64 runs (154 atoms): 2,962 to 6,970 s each on 4 vCPUs (AMD EPYC).", "r²SCAN relaxation in our DFT code, 128 runs (154 atoms): 125 to 928 s each on 16 vCPUs (AMD EPYC, Intel Xeon).", "HSE06 single point in our DFT code, 4 runs (154 atoms): 391 to 704 s each on 16 vCPUs (AMD EPYC, Intel Xeon)."]}